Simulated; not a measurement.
{"formula": "C6H4CuN2O10", "space_group": "C2/c", "property": "band gap and magnetic moments under pressure", "method": {"name": "r²SCAN+rVV10, from cells of slightly less and more volume with the shape and atoms relaxed, at 0 K", "program": "dft", "known_error": "In our tests of r²SCAN on nine mostly stiff crystals without moments, the gap's dE/d ln V was on average 1.0 eV from the measured one and its dE/dP 7 meV per GPa, though a soft crystal's error per GPa can be many times that, and those tests say nothing of a magnet's slopes."}, "notes": ["Its molecules, chains or layers are only weakly bound to one another, so the modulus, and any slope per GPa, is rough.", "The remaining notes are on the crystal's structure and ground state.", "Without a U, the gap in r²SCAN+rVV10 of a compound with moments on an open d shell can be several times too narrow.", "r²SCAN+rVV10 can choose the wrong magnetic order, or give one to a crystal that really has none."], "caution": "The crystal's structure or ground state is in some doubt; see the notes after the results.", "structure": {"cell": {"a": 16.234, "b": 6.501, "c": 9.513, "beta": 118.61}, "sites": [["Cu", "4e", 0, -0.0076, 0.25], ["C", "8f", 0.1527, 0.228, 0.4634], ["C", "8f", 0.1882, 0.1489, 0.3499], ["C", "8f", 0.2165, 0.3217, 0.6076], ["O", "8f", 0.0571, 0.227, 0.9112], ["O", "8f", 0.0682, 0.196, 0.4219], ["O", "8f", 0.1077, 0.4631, 0.6695], ["O", "8f", 0.1294, 0.0592, 0.2279], ["O", "8f", 0.2401, 0.3559, 0.8624], ["N", "8f", 0.186, 0.3832, 0.7197], ["H", "8f", 0.0088, 0.3176, 0.9095], ["H", "8f", 0.0926, 0.1774, 0.0212]], "relaxed_in": "r²SCAN+rVV10", "starting_structure": "a measured one from the Crystallography Open Database"}, "values": {"gap_slope_with_pressure_meV_per_GPa": -49.5, "gap_slope_with_log_volume_eV": 1.14, "least_direct_gap_slope_with_log_volume_eV": 1.02, "log_moment_slope_with_log_volume": null, "hydrostatic_bulk_modulus_GPa": 23.1}, "ground_state": {"method": "r²SCAN+rVV10", "program": "dft", "energy_above_hull_meV_per_atom": 464, "band_gap_eV": 1.13, "magnetic_order": "ferromagnetic", "kind_of_order_is_decided_in_this_method": false}, "notes_on_the_results": {"notes": ["With 2% less and more volume (steps of 0.02 in ln V), and the shape and atoms relaxed, in the same magnetic order, the pressure changes by +0.51 and −0.42 GPa, which is a bulk modulus of 23.1 GPa. Each 1% of volume changes a by 0.21%, b by 0.71% and c by 0.23%, and the angles too.", "The r²SCAN+rVV10 gap changes by −24 meV when squeezed and by +22 meV when stretched, so dE/d ln V is 1.14 eV and dE/dP is −49.5 meV per GPa.", "The least direct gap changes by −21 meV when squeezed and by +20 meV when stretched, so its dE/d ln V is 1.02 eV and its dE/dP is −44.2 meV per GPa.", "The moments are too weak for a slope, at 0.048 μB per atom. From the squeezed cell to the stretched one, the integral of the spin density's size is 0.048, 0.048 and 0.048 μB per atom.", "The remaining notes are on the crystal's structure and ground state.", "Its volume ends 6% smaller than in the measured structure from which it began. The calculation leaves out thermal and zero-point expansion.", "The magnetic order is undecided, since the lowest states are too close to rank with confidence."]}, "run_times": {"this_property": ["r²SCAN+rVV10 relaxation in a fixed cell, 7 runs (46 atoms, 100 k-points, spin-polarised): from 44 s (1 step) to 2.3 min (8 steps) on 16 vCPUs, summing to 9.3 min.", "r²SCAN+rVV10 single point with band energies, 3 runs (46 atoms, 100 k-points, spin-polarised): from 32 s (bands at 50 k-points) to 50 s (bands at 49 k-points) on 16 vCPUs (AMD EPYC), summing to 2.0 min.", "Together these used 3.0 vCPU-hours."]}}